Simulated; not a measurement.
{"formula": "MgPdIn4", "space_group": "Cmcm", "property": "optical response and colour of a metal", "method": {"name": "r²SCAN", "program": "dft", "known_error": "In our tests on 21 metals, its reflectance near 633 nm missed the measured one by 4 percentage points in the median, but by 19 to 28 in copper, TiN and AuAl₂, and in an earlier test by 38 in VN."}, "notes": ["The spectrum is that of independent particles, without local fields or spin–orbit coupling. The free electrons' damping isn't calculated, but taken as 0.1 eV. The transitions between bands are smeared by 0.1 eV, and their lifetimes, which would smooth peaks and dips, are left out.", "A reflectance is a flat surface's at normal incidence, and the colour is that of its mirror reflection in daylight. They and ε are means over polarisations. The film is free-standing and has that mean ε, and the sunlight is AM1.5G. The sphere is far smaller than the wavelength, and a value for a range is a mean over photon energy.", "The lowest plasmon is taken as the first energy at which ε₁ rises through zero with an ε₂ under 2, or under 5 if that zero is sharp. The strongest peak of energy loss can lie far higher. Over 8 eV ε₁ often grazes zero, so the plasmon can be many eV wide, and another zero could have counted. Its energy hasn't been tested against measurement."], "caution": "The crystal's structure or ground state is in some doubt; see the notes after the results.", "values": {"unscreened_plasma_energy_of_free_electrons_eV": 4.99, "least_unscreened_plasma_energy_over_polarisations_eV": 4.24, "polarisation_of_plasmon_and_onset": "along a", "lowest_plasmon_eV": 11.81, "interband_onset_eV": null, "reflectance_percent": {"450 nm": 77, "550 nm": 77, "633 nm": 75, "650 nm": 75}, "permittivity_at_633_nm": {"ε1": -23, "ε2": 30}, "interband_ε2": {"0.5 eV": 104, "0.75 eV": 89, "1 eV": 65, "1.25 eV": 54, "1.5 eV": 44, "2 eV": 29, "3 eV": 8.4, "5 eV": 3.8}, "plasmonic_quality_−ε1/ε2_at_633_nm": 0.76, "colour_CIELAB": {"L*": 90, "a*": -1, "b*": 0, "C*": 1}, "sunlight_absorbed_by_an_opaque_piece_percent": 24, "daylight_through_a_10_nm_film_percent": 14, "width_of_hyperbolic_range_eV": 0.0, "absorption_of_a_small_sphere_in_water_um2_per_um3": {"400 to 700 nm": 9.4, "700 to 1350 nm": 2.5}, "mean_interband_ε2_from_800_to_2500_nm": 70}, "structure": {"cell": {"a": 4.216, "b": 15.403, "c": 8.408}, "sites": [["Mg", "4c", 0, 0.3639, 0.25], ["Pd", "4c", 0, 0.7424, 0.25], ["In", "4a", 0, 0, 0], ["In", "4c", 0, 0.5611, 0.25], ["In", "8f", 0, 0.1851, 0.0532]], "relaxed_in": "r²SCAN", "starting_structure": "a guess, made by putting other elements into another crystal's structure, and relaxing or resizing it with learned potentials"}, "ground_state": {"method": "r²SCAN", "program": "dft", "energy_above_hull_meV_per_atom": 34, "magnetic_order": "none"}, "notes_on_the_results": {"notes": ["The free electrons' plasma energy is 4.99 eV (5.9 along a, 4.2 along b and 4.7 along c). The plasmon is given for light polarised along a, where the crystal conducts best. With the transitions between bands, the lowest plasmon lies at 11.81 eV, where that polarisation's ε₁ rises through zero and ε₂, with the free electrons' part, is 0.55.", "For light polarised along a, the ε₂ of the transitions between bands is already over 1 at 0.3 eV, the lowest energy that is looked at, so no onset is given. A clear window, in which it stays under 1 just above the plasmon, is looked for only where the plasmon lies under 5 eV.", "At 633 nm, depending on the polarisation, it reflects 73% along a, 77% along b and 75% along c, a contrast of 4 points.", "The absorption of a small sphere of it in water has no strong, clear peak between 0.5 and 5 eV, but rises to 129 μm² per μm³ by 5 eV. The sphere's plasmon needs ε₁ near −3.5 and a small ε₂.", "From 0.69 eV to 0.84 eV, ε₁ is negative for one polarisation and positive for another. But to count as hyperbolic it has to be larger in size than ε₂ in both, and no such range is 0.05 eV wide. Within that stretch it comes nearest at 0.76 eV, where ε is −59 + 100i along a, 5.6 + 79i along b and −24 + 103i along c.", "The remaining notes are on the crystal's structure and ground state.", "The crystal lies 34 meV per atom above another structure of this formula, one from Alexandria in space group I4/mcm."]}, "run_times": {"this_property": ["r²SCAN single point with independent-particle optics (12 atoms, 240 k-points, 60-point k-mesh for the optics, 169 bands, k·p interpolation between the k-points): 4.4 min on 4 vCPUs (Intel Xeon)."]}}